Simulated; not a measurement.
{"formula": "Sr3CrSbO7", "space_group": "I4mm", "property": "Bader charges", "method": {"name": "r²SCAN+U (U = 1 eV on Cr), with Bader's analysis of the density", "program": "our DFT code", "known_error": "In our tests on over 100 crystals, our DFT code's and VASP's mean charges of an element differed by 0.01 e in the median, and by about 0.3 e at most, in perchlorates, where our DFT code's match a calculation with all the electrons."}, "notes": ["A Bader charge is not an oxidation state: in a salt it's usually smaller, and in an alloy it also counts how the atoms share the space.", "Our own script averages the atoms' charges, and gives any maximum of the density on a bond between two like atoms of a non-metal or metalloid to those atoms.", "The values leave out spin–orbit coupling.", "The remaining notes are on the crystal's structure and ground state.", "In our tests on oxides, the gap in r²SCAN with a U missed measured ones by 0.5 eV on average, and was about as often too wide as too narrow.", "r²SCAN+U can choose the wrong magnetic order, or give one to a crystal that really has none."], "values": {"mean_charges_e": {"Sr": 1.6, "Cr": 1.84, "Sb": 3.12, "O": -1.39}, "mean_basin_volumes_Å3": {"Sr": 16.5, "Cr": 7.6, "Sb": 8.4, "O": 13.7}}, "structure": {"cell": {"a": 3.942, "c": 20.743}, "sites": [["Sr", "2a", 0, 0, 0], ["Sr", "2a", 0, 0, 0.1628], ["Sr", "2a", 0, 0, 0.3712], ["Cr", "2a", 0, 0, 0.5773], ["Sb", "2a", 0, 0, 0.7765], ["O", "2a", 0, 0, 0.483], ["O", "2a", 0, 0, 0.6845], ["O", "2a", 0, 0, 0.8719], ["O", "4b", 0, 0.5, 0.0828], ["O", "4b", 0, 0.5, 0.2808]], "relaxed_in": "r²SCAN+U (U = 1 eV on Cr)", "starting_structure": "a calculated one, made by putting other elements into a structure from the Materials Project or the Crystallography Open Database and relaxing it with the learned potential PET-OMat"}, "ground_state": {"method": "r²SCAN+U", "program": "our DFT code", "energy_above_hull_meV_per_atom": 22, "magnetic_order": "antiferromagnetic"}, "run_times": {"this_property": ["Our DFT code, r²SCAN+U single point with Bader charges (24 atoms, 189 k-points, spin-polarised): 70 s on 16 vCPUs (AMD EPYC)."]}}